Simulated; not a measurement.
{"formula": "CoCr2Ti3(PO4)6", "space_group": "P1", "property": "Bader charges", "method": {"name": "r²SCAN+U (U = 2.3 eV on Co, 1 eV on Cr and 1.4 eV on Ti), with Bader's analysis of the density", "program": "our DFT code", "known_error": "In our tests on over 100 crystals, our DFT code's and VASP's mean charges of an element differed by 0.01 e in the median, and by about 0.3 e at most, in perchlorates, where our DFT code's match a calculation with all the electrons."}, "notes": ["Sites are numbered by element in the order of the structure's list, and are given only where an element's atoms differ by 0.05 e or more.", "A Bader charge is not an oxidation state: in a salt it's usually smaller, and in an alloy it also counts how the atoms share the space.", "Our own script averages the atoms' charges, and gives any maximum of the density on a bond between two like atoms of a non-metal or metalloid to those atoms.", "The remaining notes are on the crystal's structure and ground state.", "In our tests on oxides, the gap in r²SCAN with a U missed measured ones by 0.5 eV on average, and was about as often too wide as too narrow.", "r²SCAN+U can choose the wrong magnetic order, or give one to a crystal that really has none.", "With a U, an order of the d orbitals can distort a crystal far more than it really does."], "caution": "The crystal's structure or ground state is in some doubt; see the notes after the results.", "structure": {"cell": {"a": 8.443, "b": 8.448, "c": 8.578, "alpha": 91.7, "beta": 118.22, "gamma": 119.2}, "sites": [["Co", "1a", 0, 0, 0], ["Cr", "1a", 0.2796, 0.86, 0.1354], ["Cr", "1a", 0.2815, 0.3607, 0.6402], ["Ti", "1a", 0.5753, 0.7194, 0.286], ["Ti", "1a", 0.5804, 0.216, 0.7891], ["Ti", "1a", 0.993, 0.5057, 0.4935], ["P", "1a", 0.0803, 0.4114, 0.1771], ["P", "1a", 0.0811, 0.906, 0.3957], ["P", "1a", 0.4945, 0.813, 0.8916], ["P", "1a", 0.4981, 0.3115, 0.1043], ["P", "1a", 0.7689, 0.6048, 0.6753], ["P", "1a", 0.8038, 0.1118, 0.6053], ["O", "1a", 0.0972, 0.7533, 0.4806], ["O", "1a", 0.1101, 0.2555, 0.1523], ["O", "1a", 0.11, 0.4502, 0.3688], ["O", "1a", 0.115, 0.8999, 0.2376], ["O", "1a", 0.2551, 0.1044, 0.5557], ["O", "1a", 0.2555, 0.6092, 0.1872], ["O", "1a", 0.3009, 0.6163, 0.7283], ["O", "1a", 0.335, 0.1209, 0.1026], ["O", "1a", 0.4627, 0.8123, 0.0563], ["O", "1a", 0.468, 0.2913, 0.9119], ["O", "1a", 0.4783, 0.4776, 0.1446], ["O", "1a", 0.4824, 0.9786, 0.827], ["O", "1a", 0.5896, 0.4448, 0.6965], ["O", "1a", 0.6212, 0.9462, 0.4141], ["O", "1a", 0.6502, 0.6624, 0.5128], ["O", "1a", 0.6804, 0.1757, 0.6477], ["O", "1a", 0.7014, 0.8352, 0.9469], ["O", "1a", 0.728, 0.3704, 0.2571], ["O", "1a", 0.8555, 0.8635, 0.3279], ["O", "1a", 0.8579, 0.3655, 0.0139], ["O", "1a", 0.8637, 0.5192, 0.6151], ["O", "1a", 0.9319, 0.0641, 0.7598], ["O", "1a", 0.9557, 0.7648, 0.8602], ["O", "1a", 0.9659, 0.272, 0.5666]], "relaxed_in": "r²SCAN+U (U = 2.3 eV on Co, 1 eV on Cr and 1.4 eV on Ti)", "starting_structure": "a calculated one from the Materials Project"}, "values": {"mean_charges_e": {"Co": 1.53, "Cr": 1.6, "Ti": 2.48, "P": 3.9, "O": -1.48}, "charges_of_unlike_sites_e": {"O1": -1.45, "O2": -1.53, "O3": -1.49, "O4": -1.53, "O5": -1.51, "O6": -1.49, "O7": -1.5, "O8": -1.52, "O9": -1.5, "O10": -1.49, "O11": -1.45, "O12": -1.43, "O13": -1.5, "O14": -1.48, "O15": -1.44, "O16": -1.43, "O17": -1.53, "O18": -1.45, "O19": -1.44, "O20": -1.43, "O21": -1.44, "O22": -1.53, "O23": -1.53, "O24": -1.49}, "mean_basin_volumes_Å3": {"Co": 8.9, "Cr": 11.9, "Ti": 6.9, "P": 2.8, "O": 15.3}}, "ground_state": {"method": "r²SCAN+U", "program": "our DFT code", "energy_above_hull_meV_per_atom": 51, "magnetic_order": "ferromagnetic", "kind_of_order_is_decided_in_this_method": false}, "notes_on_the_results": {"notes": ["The remaining notes are on the crystal's structure and ground state.", "The crystal's relaxation began in space group R3 with 36 atoms in the primitive cell, and didn't keep that symmetry.", "The lowest calculated mixture of competing phases rests on the fitted energy of Co, with which that metal's compounds are usually off by 0.1 eV for each of its atoms, and seldom by over 0.3. Alloys and other metal-rich compounds of Co are left out in r²SCAN+U, and one of them might lower the mixture.", "The magnetic order is undecided, since the lowest states are too close to rank with confidence."]}, "run_times": {"this_property": ["Our DFT code, r²SCAN+U single point with Bader charges (36 atoms, 120 k-points, spin-polarised): 4.0 min on 16 vCPUs (AMD EPYC)."]}}